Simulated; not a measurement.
{"formula": "Ba4CuRe2O12", "space_group": "C2/m", "property": "magnetic ground state among collinear orders", "method": {"name": "r²SCAN", "program": "dft", "known_error": "On insulators without a U in our tests, it told rightly whether a magnet has a net moment or is an antiferromagnet in 124 of 135, missed measured ordered moments by 0.4 μB on average, and gave an order to 9 of 22 that really have none. Its competing phases and elements may have used any of our builds. Put on one zero, their energies agreed within 0.13 meV per atom in nine of ten, but about one magnetic run in fifty ended in another state."}, "notes": ["The moments are spins alone, and a site's is that within a sphere whose radius is about 0.4 of its atom's shortest bond.", "A label such as O3 counts that element's sites, in the structure's order.", "The values with spin–orbit coupling rest on a further run, with no atom moved and the spins started along c. All the others leave it out."], "caution": "Some of these results are doubtful; see the notes after them.", "values": {"magnetic_order": "ferromagnetic", "kind_of_order_is_decided_in_this_method": false, "net_moment_μB_per_formula_unit": 1.0, "magnetisation_T": 0.044, "site_moments_μB": {"Cu": 0.69, "O3": 0.07}, "with_spin_orbit": {"sizes_of_spin_moments_μB": {"Cu": 0.69}, "net_spin_moment_μB_per_formula_unit": 1.0}, "without_it_on_the_same_k_points": {"sizes_of_spin_moments_μB": {"Cu": 0.69}, "net_spin_moment_μB_per_formula_unit": 1.0}, "list_of_orders_from_another_structure_or_filling": [{"order": "spins opposed in 2/3 of the Cu–Cu pairs at 5.71 Å and 1/3 at 9.82 Å", "energy_meV_per_magnetic_atom": -90}, {"order": "spins opposed in 2/3 of the Cu–Cu pairs at 5.71 Å and 2/3 at 9.82 Å", "energy_meV_per_magnetic_atom": -68}, {"order": "parallel spins", "energy_meV_per_magnetic_atom": 0}, {"order": "spins opposed in none of the Cu–Cu pairs at 5.71 Å and all at 9.82 Å", "energy_meV_per_magnetic_atom": 0.3}]}, "structure": {"cell": {"a": 10.148, "b": 5.594, "c": 9.726, "beta": 107.67}, "sites": [["Ba", "4i", 0.1323, 0, 0.3901], ["Ba", "4i", 0.2902, 0, 0.8762], ["Cu", "2a", 0, 0, 0], ["Re", "4i", 0.4258, 0, 0.2588], ["O", "4i", 0.2422, 0, 0.1347], ["O", "4i", 0.3875, 0, 0.642], ["O", "8j", 0.034, 0.255, 0.8695], ["O", "8j", 0.116, 0.2625, 0.6347]], "relaxed_in": "r²SCAN", "starting_structure": "a calculated one from the Open Quantum Materials Database"}, "ground_state": {"method": "r²SCAN", "program": "dft", "energy_above_hull_meV_per_atom": 0}, "notes_on_the_results": {"notes": ["By their coarse meshes of k-points, the list's energies can be several meV off.", "The crystal's relaxation began in space group R-3m with 19 atoms in the primitive cell, and didn't keep that symmetry.", "The magnetic order is undecided, since the lowest states are too close to rank with confidence. One of them has opposed spins and no net moment, and the values are for another.", "No state is clearly lower than this one, of those found from 14 collinear starts. The list's distances and energies, per Cu, are from rougher runs with fewer k-points, on the structure to which parallel spins first relaxed. With the two compared states relaxed and with the full k-points, the best other state lies 0.1 meV per Cu lower. That is so slight that parallel spins are shown by convention. The list leaves out further states, from −69 up. In the list, the states at 0 and +0.3 are metals.", "Parallel spins gain 379 meV per Cu on leaving the crystal's symmetry, under which the electrons share a degenerate level's orbitals equally. That comes from filling some of those orbitals rather than others, together with the distortion, and mostly from the filling if the atoms hardly move.", "The list is from before parallel spins gained 379 meV per Cu, so its differences hold much of that gain, and aren't couplings of the spins.", "Without a U, the gap in r²SCAN of a compound with moments on an open d shell can be several times too narrow."]}}